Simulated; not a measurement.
{"formula": "Ag3HfF8", "space_group": "Pm-3m", "property": "optical response and colour of a metal", "method": {"name": "r²SCAN", "program": "dft", "known_error": "In our tests on 21 metals, its reflectance near 633 nm missed the measured one by 4 percentage points in the median, but by 19 to 28 in copper, TiN and AuAl₂, and in an earlier test by 38 in VN."}, "notes": ["The spectrum is that of independent particles, without local fields or spin–orbit coupling. The free electrons' damping isn't calculated, but taken as 0.1 eV. The transitions between bands are smeared by 0.1 eV, and their lifetimes, which would smooth peaks and dips, are left out.", "A reflectance is a flat surface's at normal incidence, and the colour is that of its mirror reflection in daylight. They and ε are means over polarisations. The film is free-standing and has that mean ε, and the sunlight is AM1.5G. The sphere is far smaller than the wavelength, and a value for a range is a mean over photon energy.", "r²SCAN puts the filled d bands of Ag too high, so any transitions from them begin too low, in a true metal by some tenths of an eV. These are the figures of the magnetic order that is given, and can change much with that order. The plasma energy and colour can be far off if the moments are false.", "The lowest plasmon is taken as the first energy at which ε₁ rises through zero with an ε₂ under 2, or under 5 if that zero is sharp. The strongest peak of energy loss can lie far higher.", "The remaining notes are on the crystal's structure and ground state.", "Without a U, r²SCAN can turn an insulating oxide or halide with moments into a metal.", "r²SCAN can give a metal moments that are too large, or that the real one lacks, and can choose the wrong order."], "caution": "The crystal's structure or ground state is in some doubt; see the notes after the results.", "values": {"unscreened_plasma_energy_of_free_electrons_eV": 0.88, "lowest_plasmon_eV": 0.8, "interband_onset_eV": null, "width_of_clear_window_above_plasmon_eV": 2.09, "reflectance_percent": {"450 nm": 9, "550 nm": 7, "633 nm": 6, "650 nm": 6}, "permittivity_at_633_nm": {"ε1": 2.8, "ε2": 0.01}, "interband_ε2": {"0.5 eV": 2.3, "0.75 eV": 0.6, "1 eV": 0.03, "1.25 eV": 0.13, "1.5 eV": 0.05, "2 eV": 0.0, "3 eV": 1.2, "5 eV": 0.22}, "colour_CIELAB": {"L*": 32, "a*": -1, "b*": -6, "C*": 6}, "sunlight_absorbed_by_an_opaque_piece_percent": 91, "daylight_through_a_10_nm_film_percent": 97, "absorption_of_a_small_sphere_in_water_um2_per_um3": {"400 to 700 nm": 2.7, "700 to 1350 nm": 0.47}, "mean_interband_ε2_from_800_to_2500_nm": 0.42}, "structure": {"cell": {"a": 5.439}, "sites": [["Ag", "3c", 0, 0.5, 0.5], ["Hf", "1a", 0, 0, 0], ["F", "8g", 0.2258, 0.2258, 0.2258]], "relaxed_in": "r²SCAN", "starting_structure": "a calculated one from the Alexandria database"}, "ground_state": {"method": "r²SCAN", "program": "dft", "energy_above_hull_meV_per_atom": 63, "magnetic_order": "ferromagnetic"}, "notes_on_the_results": {"notes": ["With the transitions between bands, the lowest plasmon lies at 0.80 eV, where the mean ε₁ rises through zero and ε₂, with the free electrons' part, is 0.56.", "Up to 8 eV, the mean ε₂ of the transitions between bands has a local peak of 1.1 at 3.0 eV. It is already over 1 at 0.3 eV, the lowest energy that is looked at, so no onset is given. But it falls under 1 higher up. Counting only energies below 5 eV, it stays there longest from 0.65 eV, and that stretch ends at 2.89 eV. It stays under 1 from the plasmon up to 2.89 eV, which is a clear window of 2.09 eV.", "Between 0.5 and 5 eV, a small sphere of it in water absorbs with its most prominent peak at 0.56 eV, where its cross-section for each volume is 22 μm² per μm³ and ε is −2.5 + 2.2i. The sphere's plasmon needs ε₁ near −3.5 and a small ε₂.", "The remaining notes are on the crystal's structure and ground state.", "The Ag ions lie on a symmetry axis and, by a rough count from the net moment, may have their d level partly filled. Uniform strains that split it led to no clearly lower state, but no run started from a Jahn–Teller distortion that alternates from ion to ion. So r²SCAN could have missed a gap that needs such a distortion, or an order of the orbitals or charges.", "The ground state's Fermi level lies about 0.1 eV below a gap of about 3.1 eV, with 1 hole between them for every 12 atoms."]}, "run_times": {"this_property": ["r²SCAN single point with independent-particle optics (12 atoms, 9×9×9 k-mesh, 126 bands, k·p interpolation between the k-points, spin-polarised): 91 s on 4 vCPUs (AMD EPYC)."]}}